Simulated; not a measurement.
{"formula": "Sr2Ni2Zn", "space_group": "C2/c", "property": "Bader charges", "method": {"name": "r²SCAN, with Bader's analysis of the density", "program": "our DFT code", "known_error": "In our tests on over 100 crystals, our DFT code's and VASP's mean charges of an element differed by 0.01 e in the median, and by about 0.3 e at most, in perchlorates, where our DFT code's match a calculation with all the electrons."}, "notes": ["A Bader charge is not an oxidation state: in a salt it's usually smaller, and in an alloy it also counts how the atoms share the space.", "Our own script averages the atoms' charges, and gives any maximum of the density on a bond between two like atoms of a non-metal or metalloid to those atoms.", "Electrons between the atoms, as in an electride, count as an atom's unless the density has a maximum there."], "caution": "The crystal's structure or ground state is in some doubt; see the notes after the results.", "values": {"mean_charges_e": {"Sr": 1.22, "Ni": -0.98, "Zn": -0.48}, "mean_basin_volumes_Å3": {"Sr": 20.8, "Ni": 24.0, "Zn": 22.8}}, "structure": {"cell": {"a": 9.851, "b": 5.787, "c": 8.064, "beta": 102.12}, "sites": [["Sr", "8f", 0.1546, 0.1169, 0.1532], ["Ni", "8f", 0.1068, 0.3914, 0.5045], ["Zn", "4e", 0, 0.6048, 0.25]], "relaxed_in": "r²SCAN", "starting_structure": "a calculated one from the Alexandria database"}, "ground_state": {"method": "r²SCAN", "program": "our DFT code", "energy_above_hull_meV_per_atom": 83, "magnetic_order": "none"}, "notes_on_the_results": {"notes": ["The remaining notes are on the crystal's structure and ground state.", "Another structure of this formula, one from Alexandria in space group R-3m, lies 81 meV per atom below the crystal."]}, "run_times": {"this_property": ["Our DFT code, r²SCAN single point with Bader charges (10 atoms, 405 k-points): 20 s on 16 vCPUs (Intel Xeon)."]}}